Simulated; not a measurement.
{"material": "amorphous SiO₂/largely crystalline HfO₂ with an oxide layer of Be", "family": "dipole layers between amorphous silica and largely crystalline hafnia", "design": {"dopant": "Be", "codopant": null, "share": 50}, "added_cations_1e14_per_cm2": {"Be": 7.26}, "method": "Learned potentials made this structure. NEP89 quenched the two films, and PET-MAD relaxed them, and then, with every mass set to 25 u, melted the middle of the stack at 5000 K, held it at 3200 K for 4.5 ps, cooled it to 1400 K in 9 ps and then to 100 K, and relaxed it. r²SCAN at 500 eV (PAW, Γ point, dipole correction) then relaxed it for up to 12 steps, towards 0.12 eV/Å. Atoms tagged 0 stayed where the potentials put them, and those tagged 2 moved as one body. The undoped stacks' and crystalline oxides' values were calculated beforehand in the DFT code, with the same PAW files. A threshold shift is the vacuum step of a blank, which is the same stack with a layer of HfO₂, less this stack's.", "check_against_measurements": "This method missed its check: for six elements, differences between mean shifts were 0.32 V off, where 0.25 was allowed and predicting no change gives 0.44. That supports a large change's direction, and not its size. The other quantities are unchecked. No measured shift was compared for Be.", "limits": "There is no silicon channel, gate metal or fixed charge, and the layer was put at the interface by hand. The potentials have no explicit long-range electrostatics. PET-MAD's energies favour large dipoles more than r²SCAN's do, so it probably exaggerates differences between layers. The slab's free faces can set its gap. The melt's height is fixed by an assumed volume for each oxide, which the added thickness mostly repeats.", "note": "This is one small glass. Its step scatters from glass to glass by 0.6 to 1.2 V, depending on the layer, so only the mean of many is a prediction. A state's shares are as the DFT code divides it among the atoms, and another division would give other shares.", "zero_of_the_shifts": "The blank only adds HfO₂ to HfO₂, which should shift nothing, yet its vacuum step lies 0.26 ± 0.05 V from that of the stack with no layer, for an unknown cause. So the zero of these shifts is unsure by about that much, and those from the blank were mostly more negative than the measured ones.", "threshold_shift_of_all_cells_V": {"mean": 0.151, "standard_error": 0.078, "cells": 127, "mean_from_the_stack_with_no_layer": 0.411}, "r2SCAN": {"vacuum_step_hafnia_less_silica_eV": -0.997, "slab_gap_eV": 4.406, "highest_filled_state_shares": {"O": 0.94, "Si": 0.0, "Hf": 0.03, "Be": 0.03}, "lowest_empty_state_shares": {"O": 0.4, "Si": 0.0, "Hf": 0.6, "Be": 0.0}, "threshold_shift_V": 0.249, "largest_force_left_eV_per_angstrom": 0.117, "dopants": {"Be": {"effective_coordination_number": 3.21, "oxygen_bond_angstrom": 1.581, "share_of_its_oxygens_on_Si": 0.25, "share_of_its_oxygens_on_Hf": 0.75}}, "Si_O_Si_bridges": 46, "oxygens_on_one_Si": 4, "O_O_bonds": 0}, "structure_from_the_learned_potentials": {"cell_angstrom": [10.5, 10.5, 28.0], "elements": "O Si Si O Si Si O O O O O O O O Si Si O Si O O Si O Si O O O O O O O O O Si Si Si Si O Si O O O O O O O O O Si Si Si O O Si O Si Si Si O O Si O Si O O O O O O O O Si O O O O Hf O Hf Hf O O Hf O O Hf O O O O O O O O O Hf O O O O Hf Hf O Hf Hf Hf O O Hf O Hf O O Hf Hf Hf O Hf O Hf Hf O Hf O O O O O O O O O O O O Hf O O Hf O O Hf Hf O O O O Be O O Be Be Be Be Be O O O Be O Be", "tags": "0011110101001001111010101000011110000011100111111000010001011110000010012121122121112112222211121212122112222122222112121111111221211112222112121111111111111111", "positions_angstrom": [[3.792, 8.636, 7.867], [7.759, 6.128, 6.134], [9.732, 1.203, 9.634], [6.787, 7.803, 12.474], [0.004, 8.74, 9.149], [2.001, 9.415, 11.385], [2.529, 9.743, 5.938], [4.085, 5.208, 10.047], [0.84, 8.974, 7.741], [9.632, 7.363, 9.199], [9.82, 1.981, 8.269], [0.315, 0.647, 6.249], [1.061, 8.617, 10.352], [5.934, 2.507, 5.843], [5.158, 8.145, 8.608], [5.786, 0.595, 12.036], [7.928, 3.473, 12.248], [3.172, 1.09, 9.32], [4.62, 1.719, 12.269], [5.305, 6.587, 8.226], [0.688, 1.43, 12.101], [7.894, 6.068, 7.745], [4.688, 5.335, 11.545], [7.062, 10.428, 5.797], [6.403, 3.079, 9.88], [6.581, 5.103, 5.685], [7.075, 1.338, 7.995], [5.059, 8.904, 5.56], [7.426, 7.683, 5.725], [5.22, 8.326, 10.194], [2.634, 8.46, 12.451], [6.191, 0.549, 10.462], [7.839, 3.488, 10.537], [0.003, 4.905, 6.272], [1.467, 10.311, 7.022], [2.9, 5.617, 6.067], [6.392, 8.9, 7.865], [5.436, 4.038, 6.151], [3.76, 4.186, 12.284], [4.463, 6.812, 12.166], [8.575, 2.02, 10.39], [0.161, 3.307, 6.119], [8.515, 2.015, 5.946], [6.251, 5.034, 11.617], [0.999, 10.353, 12.387], [0.579, 1.52, 10.498], [3.073, 2.471, 10.222], [8.282, 2.127, 13.219], [6.088, 1.598, 9.234], [7.073, 1.446, 6.377], [10.377, 5.223, 7.871], [4.625, 1.343, 8.575], [3.629, 8.592, 6.231], [8.65, 4.77, 9.896], [6.535, 8.962, 6.226], [9.963, 1.967, 6.649], [4.356, 5.309, 8.49], [2.019, 2.297, 12.639], [9.2, 5.596, 5.551], [3.428, 2.69, 11.783], [2.962, 10.401, 10.454], [5.379, 8.152, 11.815], [9.589, 10.092, 9.436], [1.372, 5.433, 5.599], [4.016, 4.548, 5.48], [2.956, 5.472, 7.692], [5.168, 4.098, 7.766], [2.117, 0.875, 8.096], [0.877, 1.307, 18.687], [3.246, 7.139, 5.659], [9.157, 5.873, 8.724], [7.129, 1.039, 12.858], [4.377, 7.508, 22.52], [0.63, 2.497, 15.296], [0.88, 10.323, 22.476], [6.042, 10.373, 18.333], [4.412, 1.156, 18.582], [0.879, 3.703, 20.986], [4.38, 8.954, 20.998], [9.437, 1.521, 17.025], [6.131, 5.118, 20.504], [2.806, 5.208, 18.342], [5.886, 6.754, 15.954], [5.134, 9.672, 12.418], [4.378, 3.702, 20.988], [2.432, 0.195, 14.504], [8.548, 8.297, 14.849], [6.131, 10.368, 20.514], [0.878, 5.068, 22.46], [7.876, 10.322, 22.475], [7.881, 5.069, 22.461], [2.629, 5.116, 20.505], [6.188, 4.15, 16.789], [8.084, 3.595, 18.859], [2.647, 0.203, 18.451], [7.876, 2.264, 22.516], [9.612, 4.168, 16.866], [7.876, 7.509, 22.519], [5.766, 9.407, 16.683], [6.128, 6.364, 22.091], [7.082, 7.241, 14.379], [4.377, 2.262, 22.519], [0.879, 8.956, 21.001], [0.776, 2.87, 17.322], [7.878, 3.032, 16.902], [2.629, 2.588, 20.703], [9.629, 7.842, 20.709], [7.879, 8.955, 20.999], [9.627, 10.368, 20.519], [4.686, 2.71, 17.206], [6.128, 7.841, 20.708], [2.628, 10.369, 20.516], [9.628, 6.363, 22.091], [9.627, 1.121, 22.1], [2.628, 6.364, 22.091], [0.002, 6.695, 17.732], [9.289, 5.368, 18.439], [0.879, 2.264, 22.515], [9.748, 10.477, 18.388], [6.128, 1.117, 22.097], [3.795, 8.281, 14.923], [1.024, 8.115, 16.905], [2.646, 6.916, 17.299], [2.602, 1.631, 16.904], [0.913, 4.215, 18.878], [4.205, 3.828, 18.857], [0.952, 9.21, 18.805], [9.628, 2.589, 20.705], [4.383, 10.32, 22.472], [4.386, 9.074, 18.87], [4.38, 5.068, 22.461], [2.474, 4.065, 16.774], [4.925, 6.245, 18.24], [2.748, 9.463, 16.86], [4.483, 7.911, 16.924], [9.629, 5.116, 20.503], [6.127, 2.589, 20.704], [7.877, 3.704, 20.986], [2.629, 7.842, 20.708], [8.388, 2.343, 14.807], [2.573, 2.094, 14.925], [2.628, 1.119, 22.098], [7.91, 9.671, 18.85], [0.879, 7.509, 22.52], [7.417, 6.131, 18.257], [9.824, 1.884, 12.752], [3.068, 9.583, 15.357], [7.645, 5.448, 14.02], [9.876, 9.309, 16.811], [0.954, 9.96, 14.217], [2.597, 8.107, 13.934], [6.182, 5.713, 17.095], [6.158, 6.03, 19.173], [7.213, 4.814, 12.777], [6.501, 1.614, 17.324], [10.108, 0.105, 14.684], [1.26, 8.452, 14.794], [9.368, 9.417, 15.342], [4.416, 2.583, 15.227], [9.836, 1.517, 15.325]]}, "structure_after_r2SCAN": {"cell_angstrom": [10.5, 10.5, 28.0], "elements": "O Si Si O Si Si O O O O O O O O Si Si O Si O O Si O Si O O O O O O O O O Si Si Si Si O Si O O O O O O O O O Si Si Si O O Si O Si Si Si O O Si O Si O O O O O O O O Si O O O O Hf O Hf Hf O O Hf O O Hf O O O O O O O O O Hf O O O O Hf Hf O Hf Hf Hf O O Hf O Hf O O Hf Hf Hf O Hf O Hf Hf O Hf O O O O O O O O O O O O Hf O O Hf O O Hf Hf O O O O Be O O Be Be Be Be Be O O O Be O Be", "tags": "0011110101001001111010101000011110000011100111111000010001011110000010012121122121112112222211121212122112222122222112121111111221211112222112121111111111111111", "positions_angstrom": [[3.792, 8.636, 7.867], [7.759, 6.128, 6.134], [9.731, 1.2, 9.633], [6.887, 7.911, 12.369], [0.008, 8.749, 9.155], [2.056, 9.448, 11.361], [2.529, 9.743, 5.938], [4.123, 5.245, 10.056], [0.84, 8.974, 7.741], [9.649, 7.363, 9.198], [9.82, 1.981, 8.269], [0.315, 0.647, 6.249], [1.074, 8.662, 10.357], [5.934, 2.507, 5.843], [5.158, 8.145, 8.608], [5.833, 0.662, 12.04], [7.987, 3.526, 12.233], [3.174, 1.117, 9.305], [4.647, 1.782, 12.22], [5.305, 6.587, 8.226], [0.745, 1.464, 12.065], [7.894, 6.068, 7.745], [4.746, 5.38, 11.549], [7.062, 10.428, 5.797], [6.412, 3.1, 9.869], [6.581, 5.103, 5.685], [7.075, 1.338, 7.995], [5.059, 8.904, 5.56], [7.426, 7.683, 5.725], [5.203, 8.362, 10.19], [2.744, 8.494, 12.391], [6.235, 0.584, 10.468], [7.851, 3.501, 10.532], [0.003, 4.905, 6.272], [1.467, 10.311, 7.022], [2.9, 5.617, 6.067], [6.392, 8.9, 7.865], [5.436, 4.038, 6.151], [3.798, 4.23, 12.267], [4.559, 6.85, 12.196], [8.58, 2.03, 10.383], [0.161, 3.307, 6.119], [8.515, 2.015, 5.946], [6.308, 5.064, 11.606], [1.111, 10.405, 12.388], [0.603, 1.498, 10.464], [3.081, 2.524, 10.166], [8.356, 2.192, 13.207], [6.09, 1.614, 9.232], [7.073, 1.446, 6.377], [10.377, 5.223, 7.871], [4.625, 1.343, 8.575], [3.629, 8.592, 6.231], [8.661, 4.78, 9.889], [6.535, 8.962, 6.226], [9.963, 1.967, 6.649], [4.356, 5.309, 8.49], [2.057, 2.363, 12.565], [9.2, 5.596, 5.551], [3.457, 2.75, 11.718], [3.005, 10.435, 10.434], [5.423, 8.219, 11.807], [9.578, 10.091, 9.425], [1.372, 5.433, 5.599], [4.016, 4.548, 5.48], [2.956, 5.472, 7.692], [5.168, 4.098, 7.766], [2.117, 0.875, 8.096], [1.146, 1.534, 18.606], [3.246, 7.139, 5.659], [9.157, 5.873, 8.724], [7.163, 1.125, 12.885], [4.662, 7.785, 22.452], [0.867, 2.689, 15.224], [1.165, 10.599, 22.408], [6.309, 10.611, 18.253], [4.677, 1.403, 18.501], [1.164, 3.979, 20.918], [4.665, 9.231, 20.93], [9.684, 1.729, 16.967], [6.416, 5.394, 20.436], [3.053, 5.442, 18.272], [6.178, 6.975, 15.857], [5.187, 9.738, 12.421], [4.664, 3.978, 20.92], [2.666, 0.374, 14.426], [8.822, 8.487, 14.688], [6.416, 10.644, 20.446], [1.164, 5.345, 22.392], [8.162, 10.598, 22.407], [8.166, 5.346, 22.393], [2.914, 5.393, 20.437], [6.446, 4.38, 16.704], [8.357, 3.827, 18.793], [2.926, 0.44, 18.372], [8.162, 2.541, 22.448], [9.873, 4.386, 16.791], [8.162, 7.786, 22.451], [6.034, 9.647, 16.602], [6.413, 6.641, 22.022], [7.342, 7.417, 14.257], [4.662, 2.539, 22.451], [1.164, 9.233, 20.933], [1.042, 3.089, 17.25], [8.125, 3.251, 16.842], [2.915, 2.864, 20.635], [9.914, 8.118, 20.641], [8.164, 9.232, 20.931], [9.913, 10.645, 20.451], [4.932, 2.948, 17.124], [6.413, 8.118, 20.64], [2.913, 10.645, 20.448], [9.913, 6.64, 22.023], [9.912, 1.397, 22.032], [2.914, 6.64, 22.022], [0.341, 6.892, 17.739], [9.571, 5.583, 18.368], [1.164, 2.541, 22.447], [10.009, 10.694, 18.311], [6.413, 1.394, 22.029], [4.028, 8.453, 14.835], [1.309, 8.341, 16.899], [2.939, 7.14, 17.221], [2.853, 1.85, 16.817], [1.184, 4.432, 18.808], [4.476, 4.086, 18.775], [1.237, 9.454, 18.737], [9.913, 2.866, 20.637], [4.668, 10.597, 22.404], [4.659, 9.328, 18.798], [4.665, 5.344, 22.393], [2.735, 4.294, 16.711], [5.224, 6.485, 18.15], [3.029, 9.686, 16.79], [4.771, 8.136, 16.834], [9.915, 5.393, 20.435], [6.412, 2.865, 20.636], [8.163, 3.98, 20.918], [2.914, 8.119, 20.64], [8.566, 2.477, 14.772], [2.804, 2.273, 14.836], [2.914, 1.396, 22.03], [8.178, 9.919, 18.789], [1.164, 7.785, 22.452], [7.704, 6.34, 18.158], [9.868, 1.904, 12.689], [3.27, 9.742, 15.27], [7.88, 5.62, 13.89], [10.105, 9.462, 16.77], [1.183, 10.134, 14.186], [2.794, 8.228, 13.897], [6.456, 5.942, 17.008], [6.447, 6.241, 19.079], [7.338, 4.917, 12.725], [6.755, 1.844, 17.245], [10.36, 0.291, 14.68], [1.505, 8.648, 14.782], [9.627, 9.572, 15.291], [4.638, 2.797, 15.147], [10.071, 1.706, 15.286]]}, "run_times": ["melt and quench of 2 cells with the learned potential PET-MAD, 64 runs (160 atoms): 2,552 to 5,423 s each on 4 vCPUs (AMD EPYC, Intel Xeon).", "r²SCAN relaxation, 127 runs (160 atoms): 100 to 763 s each on 16 vCPUs (AMD EPYC, Intel Xeon).", "HSE06 single point, 4 runs (160 atoms): 381 to 795 s each on 16 vCPUs (AMD EPYC, Intel Xeon)."]}